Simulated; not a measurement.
{"material": "amorphous Ca₅₀Si₅₀ oxide", "family": "silicate glasses and oxynitrides", "design": {"base": "Si", "second": "Ca", "second_percent": 50, "third": null, "third_percent": 0, "fourth": null, "fourth_percent": 0, "nitrogen": 0}, "nominal_atomic_percent": {"Ca": 20.0, "O": 60.0, "Si": 20.0}, "method": "One cell of this glass, which learned potentials quenched from the melt and DFT then relaxed. One cell's values scatter about the glass's. Springs kept the hot anions from pairing. So fast a quench leaves more disorder than a real glass has, and the composition may really crystallise or unmix. VASP then calculated the cells in r²SCAN+rVV10 at one k-point, without spin. A cell counts as relaxed if no force is over 0.15 eV/Å. A learned potential proposes how the ions follow a strain or a field, and directions in which it slides are pinned. That can leave one cell's modulus a fifth too high. The moduli are Voigt's averages, an upper bound. Neighbours are counted within 1.32 times the cation's usual distance to its three nearest anions, and their means are over the cations. The mean bond length averages each kind of bond's median. The formation energy is from the elements' crystals and molecules, whose runs had their own cutoff and k-meshes, with no correction. The electrons' responses are plain r²SCAN's. The spectrum is of independent electrons on a finer mesh, with the empty bands raised by HSE06's shift. Tauc's line is fitted where α is 30,000 to 200,000 per cm, and no gap is given where it ends well below the cells' lowest transitions. The index is at 633 nm, from ε∞ in a finite field, with that spectrum's dispersion.", "check_against_measurements": {"summary": "Against measurements on dense films and bulk glasses of oxides and oxynitrides, this method's mean error, and its root-mean-square error in a change, were: density 1% low and 5% (45 cases); Young's modulus 18% low and 21% (29 cases); index 1% high and 3% (34 cases); dielectric constant κ 3% low and 37% (76 cases); Tauc gap 13% low and 23% (31 cases, and 1 with no value). Over amorphous materials of all sorts, they were 1% high and 2% for 50 bond lengths, and 1% high and 13% for 53 coordination numbers. No formation energy or thermal conductivity was compared.", "properties": {"density": {"bar": "met", "least_change_taken_as_resolved": "12%"}, "Young's modulus": {"bar": "missed, with an error in a change of 21% (23% among films), against a bar of 11% and 64% for predicting no change", "least_change_taken_as_resolved": "26%"}, "refractive index": {"bar": "missed, with an error in a change of 4.1% among films, against a bar of 3.5% and 19% for predicting no change", "least_change_taken_as_resolved": "7%"}, "dielectric constant κ": {"bar": "missed, with an error in a change of 37% (45% among films), against a bar of 15% and 90% for predicting no change", "least_change_taken_as_resolved": "57%"}, "Tauc gap": {"bar": "missed, with an error in a change of 23%, against a bar of 9% and 39% for predicting no change", "least_change_taken_as_resolved": "26%"}, "mean bond length": {"bar": "missed, with an error in a change of 2.7% among films, against a bar of 2% and 22% for predicting no change", "least_change_taken_as_resolved": "4%"}, "mean coordination number": {"bar": "missed, with an error in a change of 13% (15% among films), against a bar of 10% and 69% for predicting no change", "least_change_taken_as_resolved": "17%"}}}, "atoms_in_the_cell": {"Ca": 20, "O": 60, "Si": 20}, "density_g_per_cm3": 2.822, "youngs_modulus_gpa": 66.174, "mean_coordination": 5.075, "mean_bond_length_angstrom": 2.092, "formation_energy_ev_per_atom": -3.226, "static_dielectric_constant": 9.783, "refractive_index": 1.642, "tauc_gap_ev": 6.351, "bulk_modulus_gpa": 56.914, "shear_modulus_gpa": 25.33, "electronic_dielectric_constant": 2.652, "hse06_gap_between_levels_at_gamma_ev": 5.742, "failures": [], "structure_from_the_learned_potential": {"cubic_cell_side_angstrom": 11.115, "positions_angstrom": {"Ca": [[5.806, 3.391, 4.118], [8.944, 8.832, 8.588], [3.845, 9.695, 2.426], [4.792, 9.261, 9.198], [5.537, 2.09, 8.841], [0.545, 5.575, 1.11], [6.846, 1.037, 1.366], [9.904, 6.988, 5.978], [0.843, 1.831, 8.333], [2.736, 2.279, 2.82], [6.73, 8.111, 3.411], [3.963, 6.273, 3.211], [10.709, 2.141, 1.278], [3.332, 10.961, 6.25], [5.853, 5.812, 8.664], [9.24, 8.941, 1.433], [1.407, 10.082, 10.06], [9.099, 3.701, 6.517], [8.928, 0.569, 4.829], [8.074, 5.027, 1.121]], "O": [[6.078, 5.701, 3.915], [1.182, 3.282, 4.492], [0.697, 6.016, 9.556], [10.362, 4.936, 5.234], [9.737, 5.881, 10.957], [6.258, 10.246, 2.706], [11.096, 0.882, 10.411], [4.05, 4.175, 2.328], [4.296, 0.106, 4.238], [10.184, 9.259, 6.699], [6.538, 10.207, 5.336], [2.212, 1.789, 6.558], [1.707, 3.259, 0.691], [5.555, 0.555, 10.505], [10.605, 7.446, 2.287], [7.454, 7.415, 1.274], [4.135, 0.97, 1.579], [10.662, 4.144, 2.565], [2.276, 3.563, 9.213], [0.709, 7.286, 4.639], [4.736, 8.283, 4.364], [5.62, 6.666, 6.399], [1.751, 9.157, 6.021], [4.645, 3.936, 8.011], [3.158, 5.956, 8.571], [2.262, 8.252, 9.3], [3.484, 10.088, 11.074], [2.238, 4.338, 6.722], [9.989, 1.695, 7.291], [1.291, 9.37, 3.12], [9.657, 2.588, 4.467], [4.273, 8.881, 7.002], [5.689, 5.559, 0.715], [7.121, 4.54, 6.037], [8.905, 0.007, 9.176], [0.343, 11.019, 5.143], [8.955, 3.031, 0.086], [5.212, 0.295, 7.473], [7.737, 0.563, 6.912], [0.902, 0.809, 2.664], [8.908, 0.184, 0.748], [6.415, 3.279, 1.626], [2.02, 6.929, 2.345], [10.263, 9.47, 10.531], [9.478, 6.683, 8.294], [9.883, 10.3, 3.237], [7.884, 7.09, 5.159], [3.719, 3.092, 4.799], [6.789, 1.325, 3.952], [5.832, 7.568, 10.189], [4.912, 7.825, 1.698], [1.065, 6.958, 7.218], [9.846, 4.181, 8.919], [6.883, 9.373, 7.942], [3.152, 6.872, 5.602], [4.328, 3.501, 10.909], [1.022, 10.762, 7.844], [7.929, 2.392, 8.733], [7.325, 4.612, 9.827], [3.009, 1.391, 10.257]], "Si": [[10.163, 5.775, 9.421], [3.134, 4.402, 8.06], [8.525, 3.574, 9.773], [4.532, 7.799, 5.879], [1.802, 6.881, 8.705], [5.946, 7.206, 0.639], [9.805, 11.04, 10.569], [4.086, 0.462, 0.067], [0.434, 10.076, 6.513], [2.367, 3.096, 5.643], [1.73, 7.55, 5.872], [8.727, 1.13, 8.047], [0.849, 7.762, 3.042], [10.72, 3.782, 4.153], [6.762, 5.956, 5.369], [2.781, 2.984, 10.667], [0.312, 10.689, 3.494], [6.481, 10.548, 6.952], [5.111, 4.093, 1.143], [5.89, 11.088, 4.056]]}}, "structure_relaxed_by_dft": {"cubic_cell_side_angstrom": 11.099, "positions_angstrom": {"Ca": [[5.79, 3.375, 4.098], [8.887, 8.797, 8.606], [3.839, 9.663, 2.408], [4.751, 9.205, 9.183], [5.548, 2.1, 8.822], [0.56, 5.557, 1.11], [6.852, 1.036, 1.37], [9.883, 6.985, 5.987], [0.826, 1.841, 8.326], [2.737, 2.265, 2.816], [6.723, 8.103, 3.386], [3.97, 6.259, 3.173], [10.69, 2.139, 1.281], [3.296, 10.977, 6.242], [5.911, 5.79, 8.601], [9.224, 8.929, 1.434], [1.419, 10.085, 10.061], [9.098, 3.694, 6.528], [8.902, 0.567, 4.828], [8.107, 5.003, 1.194]], "O": [[6.087, 5.673, 3.914], [1.177, 3.315, 4.452], [0.702, 6.011, 9.556], [10.331, 4.94, 5.226], [9.727, 5.842, 10.96], [6.24, 10.228, 2.693], [11.076, 0.893, 10.395], [4.049, 4.161, 2.318], [4.265, 0.098, 4.225], [10.153, 9.252, 6.722], [6.505, 10.18, 5.328], [2.163, 1.813, 6.536], [1.708, 3.258, 0.688], [5.573, 0.572, 10.49], [10.589, 7.433, 2.269], [7.464, 7.4, 1.264], [4.143, 0.986, 1.577], [10.6, 4.154, 2.549], [2.282, 3.562, 9.186], [0.688, 7.279, 4.635], [4.725, 8.259, 4.323], [5.617, 6.685, 6.376], [1.734, 9.146, 6.017], [4.653, 3.937, 7.979], [3.163, 5.96, 8.563], [2.268, 8.258, 9.286], [3.501, 10.071, 11.065], [2.241, 4.364, 6.694], [9.974, 1.665, 7.265], [1.288, 9.357, 3.115], [9.634, 2.589, 4.467], [4.256, 8.897, 6.964], [5.711, 5.54, 0.725], [7.135, 4.577, 6.097], [8.888, 11.085, 9.166], [0.33, 11.005, 5.146], [8.934, 3.01, 0.108], [5.182, 0.319, 7.45], [7.708, 0.548, 6.904], [0.893, 0.812, 2.663], [8.901, 0.178, 0.76], [6.421, 3.264, 1.632], [2.021, 6.915, 2.349], [10.259, 9.448, 10.52], [9.456, 6.656, 8.295], [9.861, 10.275, 3.244], [7.883, 7.099, 5.135], [3.712, 3.083, 4.788], [6.763, 1.321, 3.956], [5.848, 7.532, 10.148], [4.918, 7.807, 1.672], [1.059, 6.947, 7.216], [9.851, 4.151, 8.925], [6.842, 9.352, 7.941], [3.142, 6.862, 5.585], [4.332, 3.499, 10.882], [1.03, 10.759, 7.844], [7.926, 2.373, 8.729], [7.315, 4.594, 9.807], [3.011, 1.384, 10.239]], "Si": [[10.154, 5.75, 9.422], [3.141, 4.409, 8.036], [8.515, 3.553, 9.773], [4.515, 7.803, 5.849], [1.803, 6.88, 8.7], [5.96, 7.18, 0.62], [9.792, 11.02, 10.556], [4.103, 0.465, 0.065], [0.422, 10.069, 6.521], [2.348, 3.115, 5.618], [1.719, 7.538, 5.863], [8.71, 1.107, 8.032], [0.843, 7.75, 3.041], [10.687, 3.79, 4.139], [6.765, 5.963, 5.368], [2.783, 2.98, 10.643], [0.308, 10.674, 3.499], [6.441, 10.527, 6.944], [5.121, 4.079, 1.135], [5.863, 11.065, 4.048]]}}, "run_times": ["melt and quench on the learned potential PET-MAD-S 1.6, 6 runs (100 atoms): 4,284 to 7,601 s each on 4 vCPUs (AMD EPYC, Intel Xeon).", "r²SCAN+rVV10 relaxation in VASP, 6 runs (100 atoms): 386 to 1,084 s each on 16 vCPUs (AMD EPYC, Intel Xeon).", "r²SCAN response to a field in VASP, 4 runs (100 atoms): 940 to 2,297 s each on 16 vCPUs (AMD EPYC, Intel Xeon).", "r²SCAN+rVV10 force constants in VASP, 4 runs (100 atoms): 499 to 1,068 s each on 16 vCPUs (AMD EPYC, Intel Xeon).", "r²SCAN+rVV10 elastic constants in VASP, 6 runs (100 atoms): 780 to 1,297 s each on 16 vCPUs (AMD EPYC, Intel Xeon).", "HSE06 levels in VASP, 4 runs (100 atoms): 160 to 328 s each on 16 vCPUs (AMD EPYC, Intel Xeon).", "r²SCAN optical spectrum in VASP, 4 runs (100 atoms): 559 to 832 s each on 16 vCPUs (AMD EPYC, Intel Xeon)."]}